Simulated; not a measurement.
{"formula": "TaW", "space_group": "Imma", "property": "surface energy and work function", "of": {"face": "(0 1 1)", "termination": "Ta, with W at 1.02 Å beneath it as cut"}, "method": {"name": "r²SCAN on a slab", "program": "dft", "known_error": "In our r²SCAN tests, work functions were 0.2 eV too low on average and up to 0.7 (37 faces of 16 crystals), and five elements' mean surface energies within 21% of measurement; compounds' are untested."}, "notes": ["The surface stress is rough: in our test on one face of a metal, it went from 0.8 to 1.9 N/m with the mesh and the thickness.", "The cut breaks 36.2 Ta–W (2.78 to 3.23 Å), 18.1 Ta–Ta (2.89 to 3.17 Å) and 6.0 W–W (3.31 Å) bonds per nm², for the two new faces together.", "The slab is bare and stoichiometric. A learned potential (PET-OMat) chose its cut and starting positions, from which r²SCAN relaxed it. A reconstruction may have been missed, and no other thickness was tried.", "The values leave out spin–orbit coupling."], "structure": {"cell": {"a": 3.219, "b": 4.527, "c": 9.244}, "sites": [["Ta", "4e", 0, 0.25, 0.12], ["W", "4e", 0, 0.25, 0.6306]], "relaxed_in": "r²SCAN", "starting_structure": "a calculated one from the Open Quantum Materials Database", "slab": {"atoms": 16, "thickness_A": 16.3, "surface_cell": {"a": 3.22, "b": 5.39, "gamma": 72.6}}}, "values": {"surface_energy_J_per_m2": 3.42, "work_function_eV": 3.72, "tensile_surface_stress_averaged_over_directions_N_per_m": 3.8, "outer_atoms_move_out_from_slab_middle_A": {"Ta": -0.14}}, "ground_state": {"method": "r²SCAN", "program": "dft", "energy_above_hull_meV_per_atom": 0, "magnetic_order": "none"}, "run_times": {"this_property": ["The learned potential PET-OMat, first guess at the structure, which DFT may not use (4 atoms): 7 s on 4 vCPUs (Intel Xeon).", "The learned potential PET-OMat, screening and relaxations of candidate slabs, 4 runs (at most 112 atoms): from 19 s (1 face) to 66 s (13 faces) on 16 vCPUs, summing to 2.2 min.", "r²SCAN relaxation in a fixed cell, 4 runs (cell with vacuum): from 13 s (12 atoms, 96 k-points, 5 steps) to 66 s (16 atoms, 84 k-points, 5 steps) on 16 vCPUs, summing to 2.1 min.", "r²SCAN single point, 4 runs: from 39 s (4 atoms, 3,168 k-points) to 60 s (12 atoms, 204 k-points, cell with vacuum) on 4 vCPUs (AMD EPYC), summing to 3.5 min.", "r²SCAN single point, 3 runs: from 19 s (4 atoms, 4,624 k-points) to 31 s (20 atoms, 144 k-points, cell with vacuum) on 16 vCPUs (AMD EPYC), summing to 79 s.", "Together these used 1.7 vCPU-hours.", "These runs were for 4 cuts of its faces together."]}}